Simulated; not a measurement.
{"formula": "AgZn5Ga2", "space_group": "I4/mmm", "property": "relaxed structure and formation energy", "method": {"name": "r²SCAN", "program": "dft", "known_error": "On alloys and other crystals with few anions or none in our tests, it missed measured formation enthalpies by 0.05 eV per atom and volumes by 1.5% on average. Its competing phases and elements may have used any of our builds. Put on one zero, their energies agreed within 0.13 meV per atom in nine of ten, but about one magnetic run in fifty ended in another state."}, "notes": ["A learned potential took the relaxation's first steps, and DFT finished it. No distortion of lower symmetry was looked for, except any that an order of spins or orbitals brings, so the crystal may be unstable against one.", "The hull is built from a list of measured and predicted phases of these elements, in the same method. Most of those were relaxed by a learned potential and then loosely by DFT, which in a few left the potential's cell as it was.", "In our tests the cohesive energies of 22 transition metals missed by 0.4 eV per atom on average, and a compound carries its elements' errors in proportion.", "The states at the Fermi level are averaged over about 0.1 eV.", "A label such as Zn1 counts that element's sites, in the structure's order.", "The formation energy is relative to fcc Ag, hcp Zn and α-Ga.", "Our list of phases has no other structure of this formula, so none was compared."], "values": {"formation_energy_eV_per_atom": 0.075, "energy_above_hull_meV_per_atom": 99, "cohesive_energy_eV_per_atom": 1.91, "band_gap_eV": 0.0, "states_at_fermi_level_per_eV_per_atom": 0.28, "unenhanced_sommerfeld_coefficient_mJ_per_K2_per_mol_of_atoms": 0.66, "density_g_per_cm3": 7.55, "volume_Å3_per_atom": 15.78, "magnetic_order": "none", "dimensions_of_bonding": 3, "is_polar": false, "nearest_neighbours_Å": {"Ag–Zn": 2.64, "Ga–Ga": 2.64, "Zn–Zn": 2.64}, "neighbours": {"Ag": "10 Zn (2 at 2.64 and 8 at 2.78 Å)", "Zn1": "2 Ag at 2.64 Å and 8 Zn at 2.78 Å", "Zn2": "4 Zn (2 at 2.64 and 2 at 2.78 Å), 2 Ag at 2.78 Å and 4 Ga at 2.78 Å", "Ga": "2 Ga at 2.64 Å and 8 Zn at 2.78 Å"}, "shortest_distances_of_other_pairs_Å": {"Ag–Ga": 3.46}, "lowest_mixture_of_other_formulas": [{"formula": "AgZn5", "space_group": "P-62m", "share_of_atoms": 0.75, "formation_energy_eV_per_atom": -0.032, "structure_is_from": "OQMD"}, {"formula": "Ga", "share_of_atoms": 0.25}], "energy_above_that_mixture_meV_per_atom": 99}, "structure": {"cell": {"a": 6.915, "c": 5.281}, "sites": [["Ag", "2a", 0, 0, 0], ["Zn", "2b", 0, 0, 0.5], ["Zn", "8f", 0.25, 0.25, 0.25], ["Ga", "4c", 0, 0.5, 0]], "relaxed_in": "r²SCAN", "before_relaxation": {"source": "a calculated one from the Alexandria database", "space_group": "I4/mmm", "cell": {"a": 7.064, "c": 5.365}, "sites": [["Ag", "2a", 0, 0, 0], ["Zn", "2b", 0, 0, 0.5], ["Zn", "8f", 0.25, 0.25, 0.25], ["Ga", "4c", 0, 0.5, 0]]}}, "notes_on_the_results": {"notes": ["No lower state came from starting with parallel spins."]}, "run_times": {"relaxation_and_ground_state": ["The learned potential PET-MAD, first guess at the structure, which DFT may not use (8 atoms): 17 s on 4 vCPUs (AMD EPYC).", "r²SCAN single point, 5 runs (8 atoms): from 8 s (256 k-points, light settings) to 12 s (720 k-points) on 4 vCPUs (AMD EPYC), summing to 53 s.", "r²SCAN relaxation (8 atoms, 7×7×7 k-mesh, 5 steps): 16 s on 4 vCPUs (AMD EPYC).", "r²SCAN single point with band energies (8 atoms, 320 k-points, bands at 216 k-points): 10 s on 16 vCPUs (AMD EPYC).", "Together these used 8.4 vCPU-minutes."]}}